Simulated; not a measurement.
{"formula": "AgAu4Sn", "space_group": "C2/m", "property": "relaxed structure and formation energy", "method": {"name": "r²SCAN", "program": "dft", "known_error": "On alloys and other crystals with few anions or none in our tests, it missed measured formation enthalpies by 0.05 eV per atom and volumes by 1.5% on average. Its competing phases and elements may have used any of our builds. Put on one zero, their energies agreed within 0.13 meV per atom in nine of ten, but about one magnetic run in fifty ended in another state."}, "notes": ["A learned potential took the relaxation's first steps, and DFT finished it. No distortion of lower symmetry was looked for, except any that an order of spins or orbitals brings, so the crystal may be unstable against one.", "The values with spin–orbit coupling rest on a further run, with no atom moved. All the others leave it out.", "The hull is built from a list of measured and predicted phases of these elements, in the same method. Most of those were relaxed by a learned potential and then loosely by DFT, which in a few left the potential's cell as it was.", "In our tests the cohesive energies of 22 transition metals missed by 0.4 eV per atom on average, and a compound carries its elements' errors in proportion.", "The states at the Fermi level are averaged over about 0.1 eV.", "A label such as Au1 counts that element's sites, in the structure's order.", "The formation energy is relative to fcc Ag, fcc Au and grey Sn.", "r²SCAN puts grey tin, the reference for Sn, about 0.1 eV per atom too far below white tin, the metal (against the real difference in Mehl et al., arXiv:2010.07168). So a metal's formation energy can be about 0.1 eV too high for each Sn atom, as our fit to measured intermetallics also finds, with a wide scatter. That changes its energy above the hull only where elemental Sn is a competing phase."], "values": {"formation_energy_eV_per_atom": -0.022, "energy_above_hull_meV_per_atom": 61, "cohesive_energy_eV_per_atom": 3.33, "band_gap_eV": 0.0, "states_at_fermi_level_per_eV_per_atom": 0.3, "unenhanced_sommerfeld_coefficient_mJ_per_K2_per_mol_of_atoms": 0.72, "density_g_per_cm3": 15.22, "volume_Å3_per_atom": 18.44, "magnetic_order": "none", "formation_energy_with_spin_orbit_eV_per_atom": -0.014, "band_gap_with_spin_orbit_eV": 0.0, "states_at_fermi_level_with_spin_orbit_per_eV_per_atom": 0.31, "dimensions_of_bonding": 3, "is_polar": false, "nearest_neighbours_Å": {"Ag–Au": 2.91, "Au–Sn": 2.96}, "neighbours": {"Ag": "10 Au (4 at 2.91, 4 at 2.92 and 2 at 3.00 Å) and 2 Sn at 3.06 Å [cuboctahedron]", "Au1": "3 Ag (2 at 2.91 and 1 at 3.00 Å), 7 Au at 2.91 to 3.17 Å and 2 Sn at 2.96 Å [cuboctahedron]", "Au2": "2 Ag at 2.92 Å, 7 Au at 2.94 to 3.17 Å and 3 Sn (1 at 2.97 and 2 at 2.98 Å) [cuboctahedron]", "Sn": "10 Au (4 at 2.96, 2 at 2.97 and 4 at 2.98 Å) and 2 Ag at 3.06 Å [cuboctahedron]"}, "lowest_mixture_of_other_formulas": [{"formula": "AgAu3", "space_group": "Pm-3m", "share_of_atoms": 0.667, "formation_energy_eV_per_atom": -0.06, "structure_is_from": "the Materials Project"}, {"formula": "AuSn", "space_group": "P6_3/mmc", "share_of_atoms": 0.333, "formation_energy_eV_per_atom": -0.13, "structure_is_from": "the Materials Project"}], "energy_above_that_mixture_meV_per_atom": 61}, "structure": {"cell": {"a": 9.446, "b": 4.046, "c": 6.123, "beta": 108.97}, "sites": [["Ag", "2a", 0, 0, 0], ["Au", "4i", 0.3353, 0, 0.1601], ["Au", "4i", 0.332, 0, 0.6753], ["Sn", "2c", 0, 0, 0.5]], "relaxed_in": "r²SCAN", "before_relaxation": {"source": "a calculated one from the Alexandria database", "space_group": "C2/m", "cell": {"a": 9.598, "b": 4.131, "c": 6.03, "beta": 107.68}, "sites": [["Ag", "2a", 0, 0, 0], ["Au", "4i", 0.3324, 0, 0.1611], ["Au", "4i", 0.3341, 0, 0.6736], ["Sn", "2c", 0, 0, 0.5]]}}, "notes_on_the_results": {"notes": ["Another structure of this formula, one from Alexandria in space group C2/m too but with its atoms arranged differently, lies 7 meV per atom below the crystal. That structure has a formation energy of −0.029 eV per atom and 18.4 Å³ per atom, and is listed with 6 atoms in its primitive cell. On its own mesh of k-points, that structure's gap is zero in r²SCAN.", "No lower state came from starting with parallel spins."]}, "run_times": {"relaxation_and_ground_state": ["The learned potential PET-MAD, first guess at the structure, which DFT may not use (6 atoms): 8 s on 4 vCPUs (AMD EPYC).", "r²SCAN single point, 5 runs (6 atoms): from 8 s (288 k-points, spin-polarised, light settings) to 40 s (864 k-points) on 4 vCPUs, summing to 87 s.", "r²SCAN relaxation, 2 runs (6 atoms, 6 steps): 14 s (405 k-points) and 23 s (864 k-points) on 16 vCPUs (Intel Xeon).", "r²SCAN single point with band energies (6 atoms, 450 k-points, bands at 546 k-points): 17 s on 16 vCPUs (Intel Xeon).", "r²SCAN single point with density of states (6 atoms, 240 k-points, 1,920-point k-mesh for the density of states): 9 s on 16 vCPUs (Intel Xeon).", "r²SCAN+SOC single point with density of states (6 atoms, 240 k-points, 1,920-point k-mesh for the density of states): 57 s on 16 vCPUs (Intel Xeon).", "Together these used 38 vCPU-minutes."]}}